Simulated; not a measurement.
{"material": "amorphous Y₀.₇Ga₀.₃O₁.₅ on InAs", "family": "amorphous insulators on silicon, germanium and other cubic channels", "design": {"channel": "InAs", "host": "Y", "guest": "Ga", "share": 0.3, "nitrogen": 0}, "what": "one cell of amorphous Y₀.₇Ga₀.₃O₁.₅", "formula": "Ga12Y28O60", "method": "Quenched from the melt with the learned potential PET-MAD, which also gave the vibrations, and relaxed with its cell in r²SCAN (our DFT code). The gap with vibrations is from one snapshot, so its difference from the gap at rest is noisy. A gap is at Γ. It passes over one filled level for every 20 anions, and up to as many empty ones that are spread over fewer than ten atoms. The optical permittivity is from r²SCAN in VASP.", "check_against_measurements": {"summary": "This method failed its check, against internal photoemission from one group on 12 channels and photoemission from seven groups on silicon. Between channels, a change in the insulator's conduction edge over the channel's valence edge was 0.68 eV off (root mean square), where 0.5 was allowed and predicting no change gives 0.70. A change of insulator was 0.69 eV off for electrons, against 0.64, and 0.87 for holes, against 0.92. Without silica, both were about twice as far off as predicting no change. Against internal photoemission, the conduction edges of insulators other than silica lay 0.5 eV too low on silicon, on average, and 0.5 eV too high on germanium. Barriers for holes were 0.7 eV too high on average, and Al₂O₃'s and HfO₂'s on silicon 0.9 to 2.3 eV too high. Nine of the alloy channels weren't compared, SiGe among them. The channel's gap, which the barrier for electrons subtracts, is unchecked, as are the density, the permittivity and the bonds.", "properties": {}}, "caveats": ["By our own rule, a cell is partly crystallised if its cations' strongest Bragg peak is over half a perfect crystal's. Glassy ones have 0.15 to 0.4 of it, and some lie between.", "The hybrid's gaps of these glasses can miss those of real films by about 2 eV either way. Silica's is 9.9 eV against a measured 8.9 (Afanas'ev and Stesmans, 2000)."], "quench_ps": 13.8, "partly_crystallised": false, "density_g_cm3": 4.832, "optical_permittivity_zz": 3.584, "gap_ev": {"r2scan": 3.722, "hse06": 4.745, "dielectric_dependent_pbe0": 5.748, "dielectric_dependent_pbe0_with_vibrations": 5.387}, "cations": {"Ga": {"anions_around": 4.167, "median_bond_angstrom": 1.861}, "Y": {"anions_around": 6.393, "median_bond_angstrom": 2.295}}, "largest_force_left_ev_angstrom": 0.05, "structure_from_learned_potential": {"lattice_angstrom": [[11.378, 0.0, 0.0], [0.0, 11.378, 0.0], [0.0, 0.0, 11.378]], "sites_fractional": [["Ga", 0.1773, 0.0054, 0.012], ["O", 0.4519, 0.6621, 0.1969], ["O", 0.3975, 0.1926, 0.9338], ["Y", 0.493, 0.5365, 0.0378], ["Ga", 0.2524, 0.7256, 0.8963], ["Y", 0.9351, 0.4571, 0.4945], ["Y", 0.727, 0.9564, 0.0852], ["Y", 0.6251, 0.7581, 0.5347], ["O", 0.6424, 0.2318, 0.4079], ["O", 0.6846, 0.5574, 0.8859], ["O", 0.1534, 0.8844, 0.8976], ["Y", 0.9397, 0.1883, 0.921], ["O", 0.8678, 0.3895, 0.9684], ["Y", 0.7065, 0.2522, 0.5892], ["O", 0.6148, 0.8709, 0.2265], ["Y", 0.2468, 0.2919, 0.8851], ["Y", 0.5366, 0.0388, 0.3356], ["O", 0.1226, 0.052, 0.5228], ["Ga", 0.6065, 0.7136, 0.2292], ["Y", 0.1359, 0.9701, 0.7207], ["O", 0.6932, 0.3558, 0.7503], ["O", 0.9004, 0.6367, 0.0047], ["Y", 0.8825, 0.4921, 0.1453], ["O", 0.4976, 0.2522, 0.6536], ["Y", 0.734, 0.5466, 0.6905], ["Ga", 0.743, 0.6703, 0.9847], ["O", 0.2373, 0.1459, 0.7141], ["O", 0.9366, 0.5271, 0.6979], ["Y", 0.5691, 0.1884, 0.8399], ["Ga", 0.5925, 0.9926, 0.6384], ["Ga", 0.3186, 0.7416, 0.6246], ["O", 0.0684, 0.3352, 0.8048], ["Y", 0.8273, 0.9501, 0.7726], ["O", 0.7727, 0.3514, 0.2304], ["Ga", 0.993, 0.9715, 0.4706], ["Ga", 0.1995, 0.5316, 0.1103], ["O", 0.5643, 0.0267, 0.982], ["Y", 0.0933, 0.6549, 0.3437], ["O", 0.6766, 0.8113, 0.9598], ["O", 0.6383, 0.8563, 0.7183], ["Y", 0.1646, 0.4981, 0.6618], ["O", 0.7008, 0.096, 0.7079], ["O", 0.3338, 0.9642, 0.0264], ["O", 0.978, 0.0932, 0.7587], ["O", 0.4431, 0.4302, 0.4202], ["Y", 0.9903, 0.8125, 0.9919], ["Y", 0.059, 0.2155, 0.6227], ["O", 0.5289, 0.4164, 0.1957], ["O", 0.8896, 0.2441, 0.5125], ["O", 0.4184, 0.7937, 0.5066], ["O", 0.0628, 0.4603, 0.0697], ["O", 0.2379, 0.516, 0.2722], ["Y", 0.5049, 0.8635, 0.8693], ["O", 0.7345, 0.2087, 0.9552], ["O", 0.688, 0.6085, 0.1298], ["Y", 0.3646, 0.3562, 0.2496], ["Ga", 0.3813, 0.1355, 0.6365], ["O", 0.6291, 0.957, 0.488], ["O", 0.1487, 0.6247, 0.8191], ["O", 0.8782, 0.8428, 0.1526], ["O", 0.3931, 0.072, 0.4895], ["O", 0.1813, 0.6899, 0.061], ["O", 0.7979, 0.6888, 0.5752], ["O", 0.6012, 0.6397, 0.3758], ["O", 0.1783, 0.8254, 0.6004], ["O", 0.9454, 0.5316, 0.3169], ["Y", 0.9987, 0.5072, 0.8835], ["O", 0.7391, 0.4374, 0.5227], ["Ga", 0.9864, 0.9183, 0.2393], ["Ga", 0.4288, 0.0897, 0.0531], ["O", 0.3129, 0.4108, 0.7506], ["Y", 0.449, 0.444, 0.6245], ["O", 0.5605, 0.5972, 0.6324], ["Y", 0.391, 0.6252, 0.3859], ["O", 0.9376, 0.0426, 0.3327], ["O", 0.3203, 0.4341, 0.0561], ["O", 0.1036, 0.3713, 0.5359], ["Y", 0.8161, 0.1918, 0.3334], ["O", 0.8828, 0.9954, 0.9586], ["O", 0.9286, 0.7928, 0.811], ["Y", 0.2737, 0.9247, 0.4324], ["O", 0.1265, 0.1524, 0.9834], ["O", 0.4038, 0.7136, 0.973], ["O", 0.4531, 0.1805, 0.1868], ["O", 0.3458, 0.7922, 0.7722], ["Y", 0.6336, 0.4407, 0.3614], ["O", 0.5672, 0.3661, 0.9656], ["O", 0.112, 0.9239, 0.1365], ["Ga", 0.7185, 0.3862, 0.9071], ["O", 0.0668, 0.6069, 0.5179], ["O", 0.2575, 0.7521, 0.3279], ["Y", 0.6305, 0.2606, 0.1219], ["O", 0.0383, 0.8425, 0.3758], ["O", 0.3763, 0.9528, 0.2759], ["O", 0.3126, 0.5862, 0.573], ["Y", 0.3279, 0.8086, 0.1551], ["O", 0.6989, 0.1011, 0.2111], ["O", 0.4666, 0.028, 0.7357], ["Y", 0.9728, 0.7267, 0.636], ["O", 0.9307, 0.9171, 0.6055]]}, "structure_after_r2scan": {"lattice_angstrom": [[11.321, 0.107, 0.185], [0.107, 11.331, -0.042], [0.185, -0.042, 11.486]], "sites_fractional": [["Ga", 0.1831, 0.0048, 0.018], ["O", 0.4517, 0.6665, 0.1994], ["O", 0.3954, 0.1942, 0.9334], ["Y", 0.4973, 0.5387, 0.04], ["Ga", 0.2599, 0.7205, 0.9018], ["Y", 0.9335, 0.4583, 0.4925], ["Y", 0.73, 0.9557, 0.0862], ["Y", 0.6228, 0.7545, 0.5335], ["O", 0.6437, 0.2325, 0.4096], ["O", 0.6798, 0.5587, 0.8874], ["O", 0.1675, 0.882, 0.9067], ["Y", 0.9399, 0.1882, 0.9201], ["O", 0.8639, 0.3949, 0.9752], ["Y", 0.7081, 0.2491, 0.5881], ["O", 0.615, 0.873, 0.2256], ["Y", 0.2407, 0.276, 0.8668], ["Y", 0.5354, 0.0391, 0.3381], ["O", 0.1132, 0.0434, 0.5262], ["Ga", 0.6055, 0.7152, 0.231], ["Y", 0.1246, 0.9558, 0.7334], ["O", 0.7018, 0.3539, 0.7508], ["O", 0.9016, 0.6444, 0.9912], ["Y", 0.8793, 0.4998, 0.1456], ["O", 0.4983, 0.2504, 0.6569], ["Y", 0.7299, 0.5445, 0.6916], ["Ga", 0.7424, 0.6729, 0.9796], ["O", 0.2334, 0.1393, 0.7158], ["O", 0.9391, 0.5389, 0.7027], ["Y", 0.5709, 0.1903, 0.8409], ["Ga", 0.5977, 0.9891, 0.6391], ["Ga", 0.3196, 0.7405, 0.6288], ["O", 0.0569, 0.3255, 0.808], ["Y", 0.8239, 0.9522, 0.7777], ["O", 0.7755, 0.3534, 0.2286], ["Ga", 0.9803, 0.9748, 0.4708], ["Ga", 0.2005, 0.5323, 0.1098], ["O", 0.5705, 0.0318, 0.9808], ["Y", 0.0905, 0.6541, 0.3368], ["O", 0.6881, 0.8188, 0.9478], ["O", 0.64, 0.8509, 0.7159], ["Y", 0.158, 0.5036, 0.6584], ["O", 0.7005, 0.0942, 0.7073], ["O", 0.3411, 0.9674, 0.0332], ["O", 0.9716, 0.0902, 0.7574], ["O", 0.4414, 0.4314, 0.4184], ["Y", 0.9965, 0.8157, 0.9885], ["Y", 0.0562, 0.2096, 0.6225], ["O", 0.5357, 0.4198, 0.1971], ["O", 0.8909, 0.2397, 0.5087], ["O", 0.4169, 0.7919, 0.5072], ["O", 0.0621, 0.4659, 0.0713], ["O", 0.236, 0.5183, 0.2724], ["Y", 0.5054, 0.8654, 0.8695], ["O", 0.7391, 0.208, 0.9503], ["O", 0.6913, 0.6145, 0.1263], ["Y", 0.3668, 0.361, 0.2471], ["Ga", 0.383, 0.1318, 0.6407], ["O", 0.6242, 0.9538, 0.4871], ["O", 0.1589, 0.6142, 0.8334], ["O", 0.882, 0.8398, 0.1519], ["O", 0.3896, 0.0729, 0.4932], ["O", 0.1838, 0.6918, 0.0688], ["O", 0.7949, 0.6767, 0.5672], ["O", 0.6002, 0.6389, 0.3742], ["O", 0.1761, 0.8218, 0.6048], ["O", 0.9415, 0.531, 0.3164], ["Y", 0.0009, 0.5043, 0.8851], ["O", 0.737, 0.4342, 0.5243], ["Ga", 0.9855, 0.9142, 0.2414], ["Ga", 0.4319, 0.0957, 0.053], ["O", 0.3009, 0.4009, 0.7363], ["Y", 0.4443, 0.4412, 0.6185], ["O", 0.5564, 0.594, 0.6335], ["Y", 0.387, 0.628, 0.3866], ["O", 0.9426, 0.046, 0.3295], ["O", 0.3294, 0.4397, 0.0633], ["O", 0.098, 0.3705, 0.5419], ["Y", 0.8187, 0.1943, 0.33], ["O", 0.8881, 0.9928, 0.9621], ["O", 0.9686, 0.8215, 0.7932], ["Y", 0.2716, 0.9261, 0.4406], ["O", 0.1252, 0.147, 0.9791], ["O", 0.4103, 0.7157, 0.9748], ["O", 0.4567, 0.1842, 0.1859], ["O", 0.3507, 0.7877, 0.7741], ["Y", 0.634, 0.4386, 0.3633], ["O", 0.5687, 0.3643, 0.9666], ["O", 0.1162, 0.923, 0.1415], ["Ga", 0.7208, 0.3859, 0.9063], ["O", 0.065, 0.6063, 0.5104], ["O", 0.2528, 0.7566, 0.3328], ["Y", 0.6364, 0.2616, 0.1207], ["O", 0.0219, 0.8366, 0.3804], ["O", 0.3747, 0.9556, 0.2821], ["O", 0.3105, 0.5865, 0.5734], ["Y", 0.3251, 0.8134, 0.1606], ["O", 0.7042, 0.1028, 0.2104], ["O", 0.4684, 0.0263, 0.7381], ["Y", 0.9643, 0.7344, 0.6183], ["O", 0.8961, 0.9201, 0.5932]]}, "run_times": ["r²SCAN and HSE06 on the channel's crystal in our DFT code (8 atoms): 52 s on 16 vCPUs (AMD EPYC).", "melt, quench and vibrations of the glass with PET-MAD, 6 runs (100 atoms): 1,458 to 2,044 s each on 4 vCPUs (AMD EPYC).", "r²SCAN relaxation of the glass in our DFT code, 6 runs (100 atoms): 153 to 437 s each on 16 vCPUs (AMD EPYC, Intel Xeon).", "levels of the glass in our DFT code, once with HSE06 and twice with dielectric-dependent PBE0, 6 runs (100 atoms): 248 to 917 s each on 16 vCPUs (AMD EPYC, Intel Xeon).", "melt and quench of the insulator on the channel with PET-MAD, 10 runs (250 atoms): 782 to 4,488 s each on 16 vCPUs (AMD EPYC, Intel Xeon).", "r²SCAN relaxation of the stack in our DFT code, 10 runs (250 atoms): 292 to 782 s each on 16 vCPUs (AMD EPYC, Intel Xeon)."]}